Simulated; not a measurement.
{"formula": "Mg3N2", "space_group": "Ia-3", "property": "relaxed structure and formation energy", "method": {"name": "r²SCAN", "program": "our DFT code", "known_error": "On compounds other than oxides and halides in our tests, it missed measured formation enthalpies by 0.06 eV per atom and volumes by 1.6% on average. Its competing phases and elements may have used one too. Put on one zero, their energies agreed within 0.13 meV per atom in nine of ten, but about one magnetic run in fifty ended in another state."}, "notes": ["A learned potential took the relaxation's first steps, and DFT finished it. No distortion of lower symmetry was looked for, except any that an order of spins or orbitals brings, so the crystal may be unstable against one.", "The hull is built from a list of measured and predicted phases of these elements, in the same method. Most of those were relaxed by a learned potential and then loosely by DFT, which in a few left the potential's cell as it was.", "A label such as N1 counts that element's sites, in the structure's order.", "The formation energy is relative to hcp Mg and N₂ molecules.", "The gap in r²SCAN is typically 20 to 30% too narrow, by our tests."], "structure": {"cell": {"a": 9.932}, "sites": [["Mg", "48e", 0.0978, 0.139, 0.6323], ["N", "8a", 0, 0, 0], ["N", "24d", 0.2808, 0, 0.25]], "relaxed_in": "r²SCAN", "before_relaxation": {"source": "a calculated one from the Materials Project", "space_group": "Ia-3", "cell": {"a": 9.932}, "sites": [["Mg", "48e", 0.0977, 0.1389, 0.6325], ["N", "8a", 0, 0, 0], ["N", "24d", 0.2811, 0, 0.25]]}}, "values": {"formation_energy_eV_per_atom": -0.922, "energy_above_hull_meV_per_atom": 0, "cohesive_energy_eV_per_atom": 3.86, "band_gap_eV": 2.22, "gap_is_direct": true, "least_direct_gap_eV": 2.22, "density_g_per_cm3": 2.74, "volume_Å3_per_atom": 12.25, "magnetic_order": "none", "dimensions_of_bonding": 3, "is_polar": false, "nearest_neighbours_Å": {"Mg–N": 2.08}, "neighbours": {"Mg": "4 N at 2.08 to 2.17 Å [MgN₄, with angles of 100, 101, 102 and 124°]", "N1": "6 Mg at 2.14 Å", "N2": "6 Mg (2 at 2.08, 2 at 2.16 and 2 at 2.17 Å)"}, "shortest_distances_of_other_pairs_Å": {"Mg–Mg": 2.71}, "lowest_mixture_of_other_formulas": [{"formula": "Mg2N", "space_group": "R-3m", "share_of_atoms": 0.9, "formation_energy_eV_per_atom": -0.616, "structure_is_by_analogy": true}, {"formula": "N2", "space_group": "Pa-3", "share_of_atoms": 0.1, "formation_energy_eV_per_atom": -0.016, "structure_is_from": "the Materials Project"}], "energy_above_that_mixture_meV_per_atom": -366}, "measured": ["The measured enthalpy of formation is −0.957 eV per atom, at 298 K, taken here to be of the form with space group Ia-3 (quoted by Friedrich and Curtarolo, arXiv:2310.18187, 2023).", "The measured standard entropy is 15.02 J/(K·mol of atoms), at 298.15 K, from the low-temperature heat capacity (Parkinson, thesis, 2026).", "The measured refractive index is 2.3, for light of 1.4 eV, at room temperature, by spectroscopic ellipsometry, on a single-crystal film (Wu, thesis, 2019).", "A measured enthalpy of formation is usually for about 298 K, and from the elements in their standard states. It includes zero-point motion and the heat that the compound and its elements take up from 0 K, which a calculated formation energy leaves out.", "Measured: band gap 2.8 eV (anti-bixbyite).", "Measured: band gap 2.8 eV.", "Measured: cohesive energy 3.8124 eV per atom (0 K).", "Measured: cohesive energy 442.96 kcal/mol (enthalpy of atomisation at 298.15 K).", "Measured: cohesive energy 439.58 kcal/mol, or 3.8124 eV per atom (0 K).", "Measured: density 2.712 g/cm³ (298 K).", "Measured: density 2.71 g/cm³ (specific gravity).", "Measured: formation enthalpy -115.2 kcal/mol, or -0.9991 eV/atom (298 K).", "Measured: formation enthalpy -463 kJ/mol.", "Measured: formation enthalpy -461 kJ/mol, or -0.956 eV/atom (cubic)."], "notes_on_the_results": {"notes": ["Through its 4 N, Mg shares edges with 4 Mg, and corners with 12 Mg (Mg–N–Mg 90 to 180°).", "Estimates put some other structures of this formula higher. They rest on stored DFT results in ABINIT's r²SCAN, shifted by a fit to the scale of our DFT code's r²SCAN. Only the shift depends on structures that a learned potential relaxed. The nearest are in space groups R-3c and P6_3/mmc, and are estimated to lie about 65 and 75 meV per atom higher.", "The relaxed crystal is itself among the listed phases, one from the Materials Project, and the Materials Project or the COD lists a sample in its space group.", "No moments survive from a start with parallel spins.", "The band gap is direct, at Γ. The valence bands are as high at a point near k = (0.27, 0.27, 0), to within 0.01 eV. Here k is in the reciprocal axes of the conventional cell."]}, "run_times": {"relaxation_and_ground_state": ["The learned potential PET-MAD, first guess at the structure, which DFT may not use (40 atoms): 14 s on 4 vCPUs (Intel Xeon).", "Our DFT code, r²SCAN single point (40 atoms, 3×3×3 k-mesh, spin-polarised): 16 s on 4 vCPUs (Intel Xeon).", "Our DFT code, r²SCAN single point (40 atoms, 5×5×5 k-mesh): 24 s on 16 vCPUs (Intel Xeon).", "Our DFT code, r²SCAN relaxation (40 atoms, 3×3×3 k-mesh, 5 steps): 5 s on 16 vCPUs (AMD EPYC).", "Our DFT code, r²SCAN single point with band energies, 2 runs (40 atoms, 3×3×3 k-mesh): 5 s (bands at 16 k-points) and 9 s (bands at 25 k-points) on 16 vCPUs (AMD EPYC).", "Together these used 13 vCPU-minutes."]}}